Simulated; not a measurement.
{"series": "Crystals in Pa-3 with 4 Cu and 8 X in the primitive cell: Hall coefficients", "what_changes": "the element X, and at times its site or the structure's type", "about": "These values are gathered from the members' own records, and the series may have further members that aren't given here. A pair of members is compared in the methods that have both. The methods disagree on it if two put it in opposite orders, each by more than any stated margin, and it's otherwise too close to tell if one is within that margin. Signs are counted likewise. A percentage is null where the mean size is within the margin. Agreement between methods doesn't show that they're right.", "quantities": [{"quantity": "the mean weak-field Hall coefficient at 295 K, for equal mean free paths, in 1e-10 m³/C", "methods_and_checks": ["Plane-wave PAW DFT, on perfect crystals at zero pressure, some of which may really be disordered, or stable only at another pressure or temperature. The main method is r²SCAN. Every method takes the main one's 0 K lattice. The transport is semiclassical, and the scattering isn't calculated: all states are assumed to have equal paths. The mean is a third of the Hall tensor's trace, and is negative for electrons. Our Hall coefficients missed their lab check, which was fixed beforehand for equal paths. In 15 nonmagnetic compounds at room temperature, two of them silicides and none an aluminide, the main method's differed from the measured ones by a median 59%, with one sign wrong, and 5 of 14 elements' signs were wrong too. For equal times the compounds' differed by 57%, with no sign wrong. With the phonons' own scattering they differed by 39%, with no sign wrong, in the 14 that gave a value. Most of the measurements are of films or were read off figures, and three doubtful ones were left out. Other studies of three of our worst misses, which we looked for only afterwards, differ from those used by up to tenfold and lie nearer to ours, so these figures may overstate our errors up to twofold."], "members": [{"member": "CuS2 (Pa-3)", "note": "In HSE06 the program warned of a possible lower state, with a gap or unpaired spins, though true metals can get that warning too. None was searched for.", "r²SCAN": 1.95, "PBEsol": 1.95, "LAK": 1.96, "HSE06": 1.95}, {"member": "CuSe2 (Pa-3)", "note": "In HSE06 the program warned of a possible lower state, with a gap or unpaired spins, though true metals can get that warning too. None was searched for.", "r²SCAN": 2.03, "PBEsol": 1.93, "LAK": 2.09, "HSE06": 2.11, "r²SCAN with spin–orbit coupling": 2.06}, {"member": "CuTe2 (Pa-3)", "note": "In HSE06 the program warned of a possible lower state, with a gap or unpaired spins, though true metals can get that warning too. None was searched for. In r²SCAN its bands' parts of the mean Hall coefficient for equal paths nearly cancel, so unequal scattering could change even its sign.", "r²SCAN": 1.09, "PBEsol": 0.624, "LAK": 1.29, "HSE06": 1.86, "r²SCAN with spin–orbit coupling": 0.13}], "agreement": {"margin": 0.05, "all methods": {"on_each_member's_sign": {"agree": 3, "disagree": 0}, "on_each_pair's_order": {"agree": 2, "disagree": 0, "too_close_to_tell": 1}}, "PBEsol against r²SCAN": {"on_each_member's_sign": {"agree": 3, "disagree": 0}, "on_each_pair's_order": {"agree": 2, "disagree": 0, "too_close_to_tell": 1}, "mean_difference": -0.189, "mean_absolute_difference_as_percent_of_the_mean_size": 11.2, "mean_absolute_difference_in_changes_between_members_as_percent_of_their_mean_size": 49.6}, "LAK against r²SCAN": {"on_each_member's_sign": {"agree": 3, "disagree": 0}, "on_each_pair's_order": {"agree": 3, "disagree": 0}, "mean_difference": 0.09, "mean_absolute_difference_as_percent_of_the_mean_size": 5.3, "mean_absolute_difference_in_changes_between_members_as_percent_of_their_mean_size": 20.2}, "HSE06 against r²SCAN": {"on_each_member's_sign": {"agree": 3, "disagree": 0}, "on_each_pair's_order": {"agree": 3, "disagree": 0}, "mean_difference": 0.283, "mean_absolute_difference_as_percent_of_the_mean_size": 16.8, "mean_absolute_difference_in_changes_between_members_as_percent_of_their_mean_size": 81.9}, "r²SCAN with spin–orbit coupling against r²SCAN": {"on_each_member's_sign": {"agree": 2, "disagree": 0}, "on_each_pair's_order": {"agree": 1, "disagree": 0}, "mean_difference": -0.465, "mean_absolute_difference_as_percent_of_the_mean_size": 31.7, "mean_absolute_difference_in_changes_between_members_as_percent_of_their_mean_size": 105.3}}}, {"quantity": "the mean weak-field Hall coefficient at 295 K, for equal relaxation times, in 1e-10 m³/C", "methods_and_checks": ["Plane-wave PAW DFT, on perfect crystals at zero pressure, some of which may really be disordered, or stable only at another pressure or temperature. The main method is r²SCAN. Every method takes the main one's 0 K lattice. The transport is semiclassical, and the scattering isn't calculated: all states are assumed to have equal times. The mean is a third of the Hall tensor's trace, and is negative for electrons. Our Hall coefficients missed their lab check, which was fixed beforehand for equal paths. In 15 nonmagnetic compounds at room temperature, two of them silicides and none an aluminide, the main method's differed from the measured ones by a median 59%, with one sign wrong, and 5 of 14 elements' signs were wrong too. For equal times the compounds' differed by 57%, with no sign wrong. With the phonons' own scattering they differed by 39%, with no sign wrong, in the 14 that gave a value. Most of the measurements are of films or were read off figures, and three doubtful ones were left out. Other studies of three of our worst misses, which we looked for only afterwards, differ from those used by up to tenfold and lie nearer to ours, so these figures may overstate our errors up to twofold."], "members": [{"member": "CuS2 (Pa-3)", "note": "In HSE06 the program warned of a possible lower state, with a gap or unpaired spins, though true metals can get that warning too. None was searched for.", "r²SCAN": 2.81, "PBEsol": 2.81, "LAK": 2.8, "HSE06": 2.69}, {"member": "CuSe2 (Pa-3)", "note": "In HSE06 the program warned of a possible lower state, with a gap or unpaired spins, though true metals can get that warning too. None was searched for.", "r²SCAN": 3.44, "PBEsol": 3.21, "LAK": 3.62, "HSE06": 3.4, "r²SCAN with spin–orbit coupling": 3.43}, {"member": "CuTe2 (Pa-3)", "note": "In HSE06 the program warned of a possible lower state, with a gap or unpaired spins, though true metals can get that warning too. None was searched for. In r²SCAN its bands' parts of the mean Hall coefficient for equal paths nearly cancel, so unequal scattering could change even its sign.", "r²SCAN": 1.87, "PBEsol": 1.49, "LAK": 1.85, "HSE06": 1.93, "r²SCAN with spin–orbit coupling": 0.883}], "agreement": {"margin": 0.05, "all methods": {"on_each_member's_sign": {"agree": 3, "disagree": 0}, "on_each_pair's_order": {"agree": 3, "disagree": 0}}, "PBEsol against r²SCAN": {"on_each_member's_sign": {"agree": 3, "disagree": 0}, "on_each_pair's_order": {"agree": 3, "disagree": 0}, "mean_difference": -0.203, "mean_absolute_difference_as_percent_of_the_mean_size": 7.5, "mean_absolute_difference_in_changes_between_members_as_percent_of_their_mean_size": 24.2}, "LAK against r²SCAN": {"on_each_member's_sign": {"agree": 3, "disagree": 0}, "on_each_pair's_order": {"agree": 3, "disagree": 0}, "mean_difference": 0.05, "mean_absolute_difference_as_percent_of_the_mean_size": 2.6, "mean_absolute_difference_in_changes_between_members_as_percent_of_their_mean_size": 12.7}, "HSE06 against r²SCAN": {"on_each_member's_sign": {"agree": 3, "disagree": 0}, "on_each_pair's_order": {"agree": 3, "disagree": 0}, "mean_difference": -0.0333, "mean_absolute_difference_as_percent_of_the_mean_size": 2.7, "mean_absolute_difference_in_changes_between_members_as_percent_of_their_mean_size": 11.5}, "r²SCAN with spin–orbit coupling against r²SCAN": {"on_each_member's_sign": {"agree": 2, "disagree": 0}, "on_each_pair's_order": {"agree": 1, "disagree": 0}, "mean_difference": -0.498, "mean_absolute_difference_as_percent_of_the_mean_size": 18.8, "mean_absolute_difference_in_changes_between_members_as_percent_of_their_mean_size": 62.2}}}, {"quantity": "the transverse magnetoresistance at 295 K, in 10 T and for a path of 10 nm, in %", "methods_and_checks": ["Plane-wave PAW DFT, on perfect crystals at zero pressure, some of which may really be disordered, or stable only at another pressure or temperature. The main method is r²SCAN. Every method takes the main one's 0 K lattice. The transport is semiclassical, and the scattering isn't calculated: all states are assumed to have equal paths. It's a mean over three axes at right angles, and has no lab check."], "members": [{"member": "CuS2 (Pa-3)", "note": "In HSE06 the program warned of a possible lower state, with a gap or unpaired spins, though true metals can get that warning too. None was searched for.", "r²SCAN": 0.62, "PBEsol": 0.63, "LAK": 0.6, "HSE06": 0.62}, {"member": "CuSe2 (Pa-3)", "note": "In HSE06 the program warned of a possible lower state, with a gap or unpaired spins, though true metals can get that warning too. None was searched for.", "r²SCAN": 0.81, "PBEsol": 0.84, "LAK": 0.74, "HSE06": 0.75, "r²SCAN with spin–orbit coupling": 0.81}, {"member": "CuTe2 (Pa-3)", "note": "In HSE06 the program warned of a possible lower state, with a gap or unpaired spins, though true metals can get that warning too. None was searched for.", "r²SCAN": 1.7, "PBEsol": 1.9, "LAK": 1.6, "HSE06": 1.8, "r²SCAN with spin–orbit coupling": 1.7}], "agreement": {"margin": 0.01, "all methods": {"on_each_member's_sign": {"agree": 3, "disagree": 0}, "on_each_pair's_order": {"agree": 3, "disagree": 0}}, "PBEsol against r²SCAN": {"on_each_member's_sign": {"agree": 3, "disagree": 0}, "on_each_pair's_order": {"agree": 3, "disagree": 0}, "mean_difference": 0.08, "mean_absolute_difference_as_percent_of_the_mean_size": 7.7, "mean_absolute_difference_in_changes_between_members_as_percent_of_their_mean_size": 17.6}, "LAK against r²SCAN": {"on_each_member's_sign": {"agree": 3, "disagree": 0}, "on_each_pair's_order": {"agree": 3, "disagree": 0}, "mean_difference": -0.0633, "mean_absolute_difference_as_percent_of_the_mean_size": 6.1, "mean_absolute_difference_in_changes_between_members_as_percent_of_their_mean_size": 7.4}, "HSE06 against r²SCAN": {"on_each_member's_sign": {"agree": 3, "disagree": 0}, "on_each_pair's_order": {"agree": 3, "disagree": 0}, "mean_difference": 0.0133, "mean_absolute_difference_as_percent_of_the_mean_size": 5.1, "mean_absolute_difference_in_changes_between_members_as_percent_of_their_mean_size": 14.8}, "r²SCAN with spin–orbit coupling against r²SCAN": {"on_each_member's_sign": {"agree": 2, "disagree": 0}, "on_each_pair's_order": {"agree": 1, "disagree": 0}, "mean_difference": 0.0, "mean_absolute_difference_as_percent_of_the_mean_size": 0.0, "mean_absolute_difference_in_changes_between_members_as_percent_of_their_mean_size": 0.0}}}]}